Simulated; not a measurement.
{"formula": "Li3NbO4", "space_group": "P2/c", "property": "point defect", "of": {"defect": "Mn on Li's site", "site": ["Li", "2f", 0.5, 0.8713, 0.25]}, "method": {"name": "HSE06 supercell at one k-point, with the atoms held where r²SCAN left them after a search in PBEsol, and corrected for its size", "program": "VASP 6.6.1, with our DFT code for the band gap and the permittivities, and pydefect 0.10.1 for the correction", "known_error": "Twelve levels of V to Ni in five semiconductors, none an oxide or halide, lay 0.2 eV too near the valence band on average and up to 0.75."}, "notes": ["VASP then ran HSE06 on five of the defect's structures and on the perfect cell, with the atoms held. Those are the states that were stable in r²SCAN or might become so, with any other spin that lay lowest in PBEsol but that neither of the two could hold, and the hybrid hasn't tested any other charge. The valence-band top is the perfect cell's highest level, moved by r²SCAN's step from its k-point to the true top, and the gap of 5.5 eV is HSE06's by our DFT code.", "Where Mn has a partly filled d or f shell, its levels are less sure, since its structures and spins come from semilocal functionals, and a hybrid too can misplace such a shell.", "Only the nearest neighbours are listed, so longer bonds may be left out.", "In such a compound of Nb, HSE06's gap may be too wide as well as too narrow, and the levels' depths err with it.", "The remaining notes are on the crystal's structure and ground state.", "In a wide-gap oxide of Ti, V, Nb, Ta, Mo or W, the gap in r²SCAN is typically 0 to 15% below the measured edge of absorption, by our tests."], "caution": "Some of these results are doubtful; see the notes after them.", "values": {"host_band_gap_eV": 5.48, "stable_charges": [3, 2, 1, 0], "further_charges_may_be_stable": true, "transition_levels": [{"charges": "+3/+2", "above_valence_band_eV": 1.92, "below_conduction_band_eV": 3.56}, {"charges": "+2/+1", "above_valence_band_eV": 2.69, "below_conduction_band_eV": 2.79}, {"charges": "+1/0", "above_valence_band_eV": null, "below_conduction_band_eV": null}]}, "structure": {"cell": {"a": 5.11, "b": 6.009, "c": 5.109, "beta": 108.78}, "sites": [["Li", "2e", 0, 0.0884, 0.25], ["Li", "2e", 0, 0.6283, 0.25], ["Li", "2f", 0.5, 0.8713, 0.25], ["Nb", "2f", 0.5, 0.3416, 0.25], ["O", "4g", 0.257, 0.136, 0.0172], ["O", "4g", 0.2749, 0.3901, 0.4976]], "relaxed_in": "r²SCAN", "starting_structure": "a calculated one from the Open Quantum Materials Database"}, "ground_state": {"method": "r²SCAN", "program": "our DFT code", "energy_above_hull_meV_per_atom": 6, "magnetic_order": "none"}, "notes_on_the_results": {"notes": ["Charges from +6 to 0 were calculated, in a supercell of 96 atoms whose images lie 9.8 Å apart. There, at one mean-value k-point, away from Γ, VASP relaxed 39 defect structures with PBEsol, and then, with r²SCAN, the best at each charge that the defect held. A relaxation stops, often at its first step in the second functional, once it is predicted to gain under 4 meV more in the first or 8 meV in the second, and that gain is counted. One that runs out of steps may have up to 50 meV left. The size correction (after Kumagai and Oba) uses a static permittivity of 15 to 29 by axis. Of three sites it is on the one that is lowest at a charge of +4, by 0.04 and 0.21 eV in PBEsol. Its other charges were started only there, and on another site its levels may differ.", "The study in r²SCAN has these doubts. At a charge of +4, but for the move of the valence-band top to HSE06's, holes are bound hardly more deeply than in the perfect crystal, if at all, and may lie on the host. So that charge isn't counted. Whether a charge more positive than +3 is stable isn't known, since that turns on an energy that this method can't give. The hybrid ran only on its structures, so a level beside a charge of +4 isn't settled here either.", "As the Fermi level rises through the gap, the defect's charge goes from +3 to +2, then +1, then 0. (+3/+2) lies 1.92 eV above the valence-band top and 3.56 eV below the conduction-band bottom. (+2/+1) lies 2.69 eV above the valence-band top and 2.79 eV below the conduction-band bottom. (+1/0) isn't settled: at a charge of 0, a further electron may well be held like the one before it, but this method can't show by how much. It isn't known whether the defect can turn negative.", "Counting from the valence-band top, the study from r²SCAN's energies, in the same gap, has (+4/+3) at 0.03 eV; (+3/+2) at 2.52 eV; (+2/+1) at 3.04 eV; (+1/0) at 5.00 eV. Not all of that study's levels are settled.", "At a charge of +3, with three unpaired electrons and 98% of the atoms' spin on one Mn, it has 6 O at 1.90 to 1.93 Å, where Li had 6 O at 2.12 Å. At a charge of +2, with four unpaired electrons and 95% of the atoms' spin on one Mn, it has 6 O at 1.94 to 2.19 Å, where Li had 6 O at 2.12 Å. At a charge of +1, with five unpaired electrons and 94% of the atoms' spin on one Mn, it has 6 O at 2.12 to 2.16 Å, where Li had 6 O at 2.12 Å.", "These further numbers aren't settled. By HSE06's own states, at +4, +3, +2, +1 and 0, (+1/0) lies 0.55 eV inside the conduction band.", "In r²SCAN another spin lay about as low at a charge of 0. The hybrid may not have been run with that spin, so such a charge may be more stable than it seems here.", "The remaining notes are on the crystal's structure and ground state.", "The crystal lies 6 meV per atom above another structure of this formula, a measured one (COD 2009724) in space group I-43m."]}, "run_times": {"this_property": ["Our DFT code, r²SCAN single point (16 atoms, 60 k-points): 5 s on 4 vCPUs (Intel Xeon).", "Our DFT code, HSE06 single point with band energies (16 atoms, 45 k-points, bands at 6 k-points): 29 s on 16 vCPUs (AMD EPYC).", "Our DFT code, r²SCAN single point with band energies (16 atoms, 144 k-points, bands at 4 k-points): 9 s on 4 vCPUs (Intel Xeon).", "Our DFT code, r²SCAN DFPT Γ-point phonons, permittivity and Born charges with their ground state (16 atoms, 60 k-points, further k-points of its own for the field's response): 24 s on 16 vCPUs (AMD EPYC).", "pydefect, finite-size charge corrections, 43 runs: 2 to 5 s each on 4 vCPUs, summing to 1.8 min.", "Its runs, timed or not, include those on the perfect crystal, and the semilocal search for the defect's structures."]}}